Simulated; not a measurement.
{"material": "amorphous Si₈₁Sr₁₉ oxynitride with 38% N", "family": "silicate glasses and oxynitrides", "design": {"base": "Si", "second": "Sr", "second_percent": 19, "third": null, "third_percent": 0, "fourth": null, "fourth_percent": 0, "nitrogen": 38}, "nominal_atomic_percent": {"N": 22.93, "O": 37.41, "Si": 32.13, "Sr": 7.54}, "method": "One cell of this glass, which learned potentials quenched from the melt and DFT then relaxed. One cell's values scatter about the glass's. Springs kept the hot anions from pairing. So fast a quench leaves more disorder than a real glass has, and the composition may really crystallise or unmix. VASP then calculated the cells in r²SCAN+rVV10 at one k-point, without spin. A cell counts as relaxed if no force is over 0.15 eV/Å. A learned potential proposes how the ions follow a strain or a field, and directions in which it slides are pinned. That can leave one cell's modulus a fifth too high. The moduli are Voigt's averages, an upper bound. Neighbours are counted within 1.32 times the cation's usual distance to its three nearest anions, and their means are over the cations. The mean bond length averages each kind of bond's median. The formation energy is from the elements' crystals and molecules, whose runs had their own cutoff and k-meshes, with no correction. The electrons' responses are plain r²SCAN's. The spectrum is of independent electrons on a finer mesh, with the empty bands raised by HSE06's shift. Tauc's line is fitted where α is 30,000 to 200,000 per cm, and no gap is given where it ends well below the cells' lowest transitions. The index is at 633 nm, from ε∞ in a finite field, with that spectrum's dispersion.", "check_against_measurements": {"summary": "Against measurements on dense films and bulk glasses of oxides and oxynitrides, this method's mean error, and its root-mean-square error in a change, were: density 1% low and 5% (45 cases); Young's modulus 18% low and 21% (29 cases); index 1% high and 3% (34 cases); dielectric constant κ 3% low and 37% (76 cases); Tauc gap 13% low and 23% (31 cases, and 1 with no value). Over amorphous materials of all sorts, they were 1% high and 2% for 50 bond lengths, and 1% high and 13% for 53 coordination numbers. No formation energy or thermal conductivity was compared.", "properties": {"density": {"bar": "met", "least_change_taken_as_resolved": "12%"}, "Young's modulus": {"bar": "missed, with an error in a change of 21% (23% among films), against a bar of 11% and 64% for predicting no change", "least_change_taken_as_resolved": "26%"}, "refractive index": {"bar": "missed, with an error in a change of 4.1% among films, against a bar of 3.5% and 19% for predicting no change", "least_change_taken_as_resolved": "7%"}, "dielectric constant κ": {"bar": "missed, with an error in a change of 37% (45% among films), against a bar of 15% and 90% for predicting no change", "least_change_taken_as_resolved": "45%"}, "Tauc gap": {"bar": "missed, with an error in a change of 23%, against a bar of 9% and 39% for predicting no change", "least_change_taken_as_resolved": "26%"}, "mean bond length": {"bar": "missed, with an error in a change of 2.7% among films, against a bar of 2% and 22% for predicting no change", "least_change_taken_as_resolved": "4%"}, "mean coordination number": {"bar": "missed, with an error in a change of 13% (15% among films), against a bar of 10% and 69% for predicting no change", "least_change_taken_as_resolved": "17%"}}}, "atoms_in_the_cell": {"N": 22, "O": 36, "Si": 31, "Sr": 7}, "density_g_per_cm3": 3.099, "youngs_modulus_gpa": 117.548, "mean_coordination": 4.447, "mean_bond_length_angstrom": 1.927, "formation_energy_ev_per_atom": -2.262, "bulk_modulus_gpa": 95.191, "shear_modulus_gpa": 45.414, "failures": [], "structure_from_the_learned_potential": {"cubic_cell_side_angstrom": 10.818, "positions_angstrom": {"N": [[8.288, 1.256, 0.348], [3.63, 8.939, 8.06], [5.68, 6.911, 8.573], [9.952, 8.9, 4.645], [1.016, 2.488, 5.155], [8.841, 9.783, 7.032], [7.006, 3.634, 0.403], [6.999, 9.15, 4.76], [9.771, 10.747, 9.269], [5.153, 4.994, 10.476], [5.485, 2.963, 8.527], [0.555, 1.37, 7.248], [8.018, 8.41, 8.96], [3.762, 8.959, 3.571], [6.51, 6.339, 3.954], [10.671, 6.417, 6.377], [8.235, 2.484, 8.478], [8.019, 7.333, 6.059], [8.274, 5.428, 7.662], [8.383, 2.979, 2.883], [6.943, 0.386, 8.733], [8.255, 0.111, 3.075]], "O": [[1.433, 7.652, 4.257], [5.929, 9.812, 2.242], [10.608, 1.479, 2.958], [10.211, 4.229, 9.213], [6.343, 1.813, 6.276], [0.45, 8.977, 2.083], [7.786, 5.985, 10.084], [2.984, 2.669, 7.345], [4.646, 3.351, 3.091], [3.459, 1.928, 5.016], [3.599, 4.941, 8.413], [8.8, 5.738, 2.446], [1.382, 4.37, 10.763], [2.201, 2.593, 2.718], [3.596, 6.163, 4.11], [9.225, 1.692, 5.182], [9.787, 3.454, 0.765], [2.74, 0.154, 6.497], [3.678, 9.936, 0.868], [4.176, 0.703, 2.949], [1.691, 10.516, 8.889], [2.525, 6.529, 6.405], [6.476, 6.368, 1.411], [1.273, 8.797, 6.688], [9.896, 3.621, 6.776], [4.439, 2.342, 0.145], [3.166, 6.825, 9.95], [7.984, 8.269, 2.41], [0.55, 1.927, 9.989], [0.05, 4.128, 3.277], [4.522, 4.604, 6.153], [10.791, 8.188, 9.117], [2.564, 6.982, 1.912], [6.045, 9.277, 7.197], [8.817, 4.918, 4.871], [5.042, 7.295, 6.038]], "Si": [[10.446, 2.238, 6.132], [9.045, 3.945, 8.123], [9.271, 4.456, 3.347], [8.611, 8.91, 5.59], [0.138, 3.452, 10.472], [4.397, 6.02, 9.396], [2.306, 9.746, 7.506], [0.219, 8.589, 3.565], [7.461, 6.708, 2.64], [6.717, 1.94, 7.817], [9.073, 5.973, 6.176], [3.027, 7.518, 3.312], [3.897, 6.049, 5.675], [9.044, 1.447, 3.556], [4.298, 9.981, 2.339], [4.201, 3.692, 7.58], [8.319, 2.754, 1.078], [6.607, 7.475, 5.111], [7.385, 9.727, 7.979], [4.963, 8.13, 7.617], [9.621, 9.105, 8.546], [3.657, 2.167, 3.41], [7.495, 6.726, 8.671], [0.778, 2.664, 3.499], [5.504, 3.304, 10.317], [6.722, 5.303, 0.257], [7.269, 9.629, 3.131], [8.397, 1.075, 9.535], [1.106, 7.346, 5.957], [0.412, 0.796, 8.814], [2.179, 1.735, 6.211]], "Sr": [[3.203, 4.684, 1.452], [4.308, 0.33, 9.793], [1.941, 8.516, 0.133], [6.426, 3.727, 4.587], [1.154, 5.9, 8.731], [9.34, 9.973, 1.001], [4.938, 10.736, 5.339]]}}, "structure_relaxed_by_dft": {"cubic_cell_side_angstrom": 10.826, "positions_angstrom": {"N": [[8.305, 1.252, 0.355], [3.644, 8.966, 8.058], [5.687, 6.928, 8.58], [9.968, 8.881, 4.661], [1.011, 2.49, 5.163], [8.85, 9.786, 7.039], [7.016, 3.641, 0.409], [7.014, 9.155, 4.766], [9.784, 10.755, 9.281], [5.163, 5.003, 10.469], [5.49, 2.972, 8.529], [0.553, 1.374, 7.262], [8.02, 8.424, 8.974], [3.746, 8.975, 3.572], [6.496, 6.344, 3.963], [10.693, 6.395, 6.389], [8.229, 2.494, 8.496], [8.04, 7.33, 6.056], [8.283, 5.431, 7.674], [8.392, 2.972, 2.885], [6.955, 0.389, 8.74], [8.29, 0.093, 3.058]], "O": [[1.438, 7.666, 4.26], [5.93, 9.834, 2.259], [10.627, 1.491, 2.962], [10.235, 4.223, 9.215], [6.331, 1.796, 6.287], [0.444, 9.012, 2.084], [7.797, 5.999, 10.098], [2.983, 2.674, 7.351], [4.663, 3.357, 3.103], [3.46, 1.926, 5.019], [3.601, 4.945, 8.419], [8.78, 5.729, 2.44], [1.398, 4.375, 10.779], [2.207, 2.615, 2.726], [3.602, 6.169, 4.108], [9.231, 1.686, 5.181], [9.797, 3.454, 0.765], [2.73, 0.158, 6.501], [3.678, 9.935, 0.864], [4.163, 0.707, 2.942], [1.696, 10.525, 8.898], [2.536, 6.541, 6.403], [6.461, 6.377, 1.408], [1.278, 8.8, 6.692], [9.883, 3.613, 6.781], [4.45, 2.352, 0.147], [3.168, 6.84, 9.948], [7.967, 8.269, 2.409], [0.557, 1.93, 10.004], [0.043, 4.142, 3.281], [4.536, 4.611, 6.161], [10.804, 8.199, 9.114], [2.548, 6.986, 1.914], [6.057, 9.285, 7.189], [8.82, 4.916, 4.873], [5.051, 7.304, 6.04]], "Si": [[10.45, 2.232, 6.14], [9.051, 3.949, 8.138], [9.266, 4.454, 3.346], [8.621, 8.919, 5.598], [0.147, 3.458, 10.486], [4.403, 6.033, 9.397], [2.307, 9.756, 7.513], [0.231, 8.623, 3.572], [7.443, 6.707, 2.643], [6.718, 1.937, 7.83], [9.092, 5.966, 6.184], [3.027, 7.524, 3.312], [3.906, 6.057, 5.674], [9.061, 1.439, 3.551], [4.295, 9.99, 2.34], [4.204, 3.693, 7.587], [8.327, 2.753, 1.079], [6.623, 7.479, 5.118], [7.389, 9.737, 7.985], [4.972, 8.144, 7.621], [9.627, 9.118, 8.55], [3.661, 2.173, 3.413], [7.502, 6.738, 8.682], [0.782, 2.683, 3.506], [5.518, 3.313, 10.323], [6.728, 5.311, 0.257], [7.275, 9.641, 3.14], [8.407, 1.08, 9.546], [1.105, 7.348, 5.957], [0.412, 0.795, 8.83], [2.178, 1.741, 6.214]], "Sr": [[3.228, 4.694, 1.458], [4.29, 0.339, 9.808], [1.931, 8.522, 0.141], [6.435, 3.715, 4.603], [1.174, 5.895, 8.726], [9.309, 9.913, 0.965], [4.919, 10.723, 5.333]]}}, "run_times": ["melt and quench on the learned potential PET-MAD-S 1.6 (with VASP's single points, to correct its pressure), 6 runs (96 to 103 atoms): 5,232 to 6,734 s each on 4 vCPUs (AMD EPYC).", "r²SCAN+rVV10 relaxation in VASP, 6 runs (96 to 103 atoms): 212 to 810 s each on 16 vCPUs (AMD EPYC, Intel Xeon).", "r²SCAN response to a field in VASP, 4 runs (96 to 103 atoms): 623 to 1,407 s each on 16 vCPUs (AMD EPYC, Intel Xeon).", "r²SCAN+rVV10 force constants in VASP, 4 runs (96 to 103 atoms): 411 to 748 s each on 16 vCPUs (AMD EPYC, Intel Xeon).", "r²SCAN+rVV10 elastic constants in VASP, 6 runs (96 to 103 atoms): 623 to 854 s each on 16 vCPUs (AMD EPYC, Intel Xeon).", "HSE06 levels in VASP, 4 runs (96 to 103 atoms): 90 to 281 s each on 16 vCPUs (AMD EPYC, Intel Xeon).", "r²SCAN optical spectrum in VASP, 4 runs (96 to 103 atoms): 394 to 652 s each on 16 vCPUs (AMD EPYC, Intel Xeon)."]}